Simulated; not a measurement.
{"material": "LaSi₂ on diamond(110)", "family": "contacts to diamond", "design": {"semiconductor": "diamond", "face": "(110)", "contact": "LaSi2", "termination": null}, "name": "LaSi₂ on diamond(110)", "semiconductor": "diamond", "semiconductor_face": "(110)", "contact": "LaSi2", "contact_structure": "ThSi₂ type", "contact_space_group": "I4_1/amd", "spin": "none, so any magnetic order is left out", "terminating_element": null, "segregated_element": null, "method": "Periodic cells of alternating semiconductor and contact, each with two interfaces and its own orientation of the contact, which takes the strain. The learned potential PET-MAD chose each cell's endings and arrangement. Our DFT code then relaxed all but the semiconductor's middle in r²SCAN (PAW, 480 eV). A barrier joins r²SCAN's Fermi level to the bulk's HSE06 band edges through the electrostatic potential in that middle, with spin–orbit coupling in the valence edge. It and the interface energy are means of the cell's two interfaces. The interface energy is against the bulk semiconductor and the strained contact, whose strain energy is the learned potential's, at the chemical potentials given, which are in the middle of any range that is left free, and against the pure element for any added atoms. That with no reservoir has each cell at the potentials that favour it least, of those that the two crystals allow. A relaxation has settled once its forces are under 0.12 eV/Å and the next step promises under 0.03 eV, or once they are under 0.35 eV/Å and two steps have gained under 0.03 eV.", "check_against_measurements": {"summary": "This method failed its comparison with measurements on such contacts. Against published hole barriers of 38 contacts on bare or terminated diamond, it was 0.62 eV off (root mean square), and 0.31 eV too high on average. The difference between two contacts or terminations was 0.66 eV off, which ties with the 0.67 eV of predicting none. Compounds and interface energies are unchecked. That comparison came before terminated faces were made to keep their order, and a rerun of most of those cases was no better. The calculated gap is 5.30 eV, against a measured 5.47 (as quoted by Baumann and Nemanich, Journal of Applied Physics 83, 2072, 1998). So these values are this method's, and aren't known to be a real contact's.", "properties": {}}, "notes": ["with one cell, the barrier is that of the arrangement found, and another search could give a different one", "every interface is clean and at 0 K; the search lets the outer 3 to 4 Å of each crystal mix, which for a reactive metal can take up most or all of the contact, as that may be only 11 Å thick", "the search is short and can miss the lowest arrangement, and the barriers have no image lowering or band bending", "the k-mesh is shifted to leave out the zone's centre, so states at a band's very edge aren't sampled; a negative barrier means that the Fermi level lies in the band, and its size is rough", "VASP supplied the band edges' small steps from the k-mesh to the true extrema, and the spin–orbit shift"], "electron_barrier_eV": 4.12, "hole_barrier_eV": 1.18, "hse06_band_gap_eV": 5.3, "interface_energy_J_per_m2": 3.43, "interface_energy_with_no_reservoir_J_per_m2": 3.59, "values_are": "means over the cells", "cells_without_a_result": 0, "barrier_standard_error_eV": 0.14, "barrier_standard_error_is": "from the 0.14 eV by which such a contact's cells usually scatter", "chemical_potentials_against_the_elements_eV": {"C": 0.0, "La": -1.06, "Si": -0.53}, "cells": [{"contact_face": "(001)", "contact_strains_percent": [-0.4, -6.0], "area_angstrom2": 53.8, "formula": "C156La12Si22", "electron_barrier_eV": 4.12, "hole_barrier_eV": 1.18, "interface_energy_J_per_m2": 3.43, "k_mesh": [6, 2, 1], "largest_force_eV_per_angstrom": 0.238, "relaxation_settled": true, "thickest_mixed_layer_angstrom": 0.0, "contact_atoms": 34, "contact_atoms_over_3.6_angstrom_from_the_semiconductors": 24, "structure_from_the_learned_potential": {"lattice_angstrom": [[2.518, 3.561, 0.0], [-10.071, 7.121, 0.0], [6.275, -1.753, 30.311]], "species": ["Si", "Si", "Si", "La", "La", "La", "Si", "Si", "C", "C", "C", "C", "C", "C", "C", "C", "C", "C", "C", "C", "C", "C", "C", "C", "C", "C", "C", "C", "C", "C", "C", "C", "C", "C", "C", "C", "C", "C", "C", "C", "C", "C", "C", "C", "C", "C", "C", "C", "C", "C", "C", "C", "C", "C", "C", "C", "C", "C", "C", "C", "C", "C", "C", "C", "C", "C", "C", "C", "C", "C", "C", "C", "C", "C", "C", "C", "C", "C", "C", "C", "C", "C", "C", "C", "C", "C", "C", "C", "C", "C", "C", "C", "C", "C", "C", "C", "C", "C", "C", "C", "C", "C", "C", "C", "C", "C", "C", "C", "C", "C", "C", "C", "C", "C", "C", "C", "C", "C", "C", "C", "C", "C", "C", "C", "C", "C", "C", "C", "C", "C", "C", "C", "C", "C", "C", "C", "C", "C", "C", "C", "C", "C", "C", "C", "C", "C", "C", "C", "C", "C", "C", "C", "C", "C", "C", "C", "C", "C", "C", "C", "C", "C", "C", "C", "Si", "Si", "La", "La", "La", "Si", "Si", "Si", "Si", "Si", "Si", "La", "La", "La", "Si", "Si", "Si", "Si", "Si", "Si", "La", "La", "La", "Si", "Si", "Si"], "cartesian_positions_angstrom": [[-3.137, 3.993, -11.746], [-6.444, 6.294, -11.608], [0.17, 1.691, -11.604], [-3.449, 6.794, -10.535], [-0.309, 4.752, -10.541], [-6.917, 9.34, -10.391], [-6.304, 6.087, -9.325], [0.009, 1.924, -9.325], [-7.508, 7.183, -8.219], [-8.86, 7.953, -8.215], [-3.777, 8.016, -8.194], [0.006, 3.554, -8.19], [-5.031, 3.614, -8.174], [-5.087, 7.178, -8.176], [1.316, 4.397, -8.176], [-1.26, 4.396, -8.176], [-2.516, 3.65, -8.154], [-3.777, 4.367, -8.165], [-7.55, 10.617, -8.13], [-6.295, 8.074, -8.13], [-2.521, 6.228, -6.968], [-1.252, 5.352, -6.972], [-3.772, 5.369, -6.977], [-2.517, 2.646, -6.978], [-5.031, 6.238, -6.931], [-1.261, 1.775, -6.929], [-8.804, 8.88, -6.909], [-6.31, 5.365, -6.907], [0.015, 2.648, -6.905], [-7.561, 6.256, -6.914], [-6.288, 8.927, -6.899], [-7.555, 9.762, -6.902], [-1.253, 4.452, -5.685], [-3.773, 4.449, -5.687], [-2.512, 7.119, -5.678], [-2.512, 3.564, -5.689], [0.004, 3.56, -5.668], [-5.031, 7.128, -5.659], [-3.769, 8.012, -5.67], [-8.814, 7.997, -5.659], [2.514, 3.552, -5.65], [-7.548, 7.133, -5.66], [1.258, 4.449, -5.658], [-6.288, 8.022, -5.645], [-3.773, 5.34, -4.414], [-1.255, 5.343, -4.417], [-2.513, 6.229, -4.414], [-2.512, 2.672, -4.416], [-5.032, 6.228, -4.405], [0.002, 2.675, -4.406], [-7.551, 6.234, -4.405], [1.259, 1.78, -4.407], [-7.555, 9.794, -4.395], [-1.254, 1.784, -4.4], [-6.294, 5.339, -4.407], [-6.292, 8.906, -4.392], [-7.553, 7.121, -3.147], [-6.294, 8.011, -3.147], [-2.518, 7.121, -3.147], [-3.777, 4.451, -3.147], [-5.036, 7.121, -3.147], [-3.777, 8.011, -3.147], [-2.518, 3.561, -3.147], [-1.259, 4.451, -3.147], [-7.553, 10.682, -3.147], [-8.812, 8.011, -3.147], [0.0, 3.561, -3.147], [-1.259, 0.89, -3.147], [-6.294, 8.902, -1.888], [-7.553, 6.231, -1.888], [-3.777, 5.341, -1.888], [-2.518, 6.231, -1.888], [-6.294, 5.341, -1.888], [-5.036, 6.231, -1.888], [-1.259, 5.341, -1.888], [-2.518, 2.67, -1.888], [-8.812, 8.902, -1.888], [-7.553, 9.792, -1.888], [-1.259, 1.78, -1.888], [0.0, 2.67, -1.888], [-7.553, 7.121, -0.629], [-6.294, 8.011, -0.629], [-2.518, 7.121, -0.629], [-3.777, 4.451, -0.629], [-5.036, 7.121, -0.629], [-3.777, 8.011, -0.629], [-2.518, 3.561, -0.629], [-1.259, 4.451, -0.629], [-7.553, 10.682, -0.629], [-8.812, 8.011, -0.629], [0.0, 3.561, -0.629], [1.259, 4.451, -0.629], [-6.294, 8.902, 0.629], [-7.553, 6.231, 0.629], [-3.777, 5.341, 0.629], [-2.518, 6.231, 0.629], [-6.294, 5.341, 0.629], [-5.036, 6.231, 0.629], [-1.259, 5.341, 0.629], [-2.518, 2.67, 0.629], [-8.812, 8.902, 0.629], [-7.553, 9.792, 0.629], [-1.259, 1.78, 0.629], [0.0, 2.67, 0.629], [-7.553, 7.121, 1.888], [-6.294, 8.011, 1.888], [-2.518, 7.121, 1.888], [-3.777, 4.451, 1.888], [-5.036, 7.121, 1.888], [-3.777, 8.011, 1.888], [-2.518, 3.561, 1.888], [-1.259, 4.451, 1.888], [-7.553, 10.682, 1.888], [-8.812, 8.011, 1.888], [0.0, 3.561, 1.888], [1.259, 4.451, 1.888], [-6.294, 8.902, 3.147], [-7.553, 6.231, 3.147], [-3.777, 5.341, 3.147], [-2.518, 6.231, 3.147], [-6.294, 5.341, 3.147], [-5.036, 6.231, 3.147], [-1.259, 5.341, 3.147], [-2.518, 2.67, 3.147], [-8.812, 8.902, 3.147], [-7.553, 9.792, 3.147], [-1.259, 1.78, 3.147], [0.0, 2.67, 3.147], [-1.258, 4.458, 4.391], [-2.523, 7.111, 4.396], [-3.779, 8.01, 4.407], [-3.779, 4.442, 4.405], [-2.516, 3.568, 4.398], [-5.036, 7.126, 4.404], [0.0, 3.568, 4.401], [-6.293, 8.021, 4.42], [1.265, 4.443, 4.403], [0.007, -0.008, 4.418], [-7.546, 7.123, 4.426], [-8.807, 8.006, 4.418], [-1.253, 5.364, 5.645], [-5.019, 6.217, 5.644], [-2.517, 6.204, 5.651], [-1.274, 1.799, 5.639], [-3.769, 5.327, 5.657], [-2.525, 2.688, 5.65], [-6.287, 5.337, 5.672], [-0.002, 2.676, 5.664], [-6.284, 8.911, 5.712], [-7.545, 6.197, 5.713], [-7.56, 9.778, 5.709], [1.254, 1.807, 5.713], [-1.252, 4.519, 6.879], [-2.508, 7.063, 6.877], [-7.544, 7.212, 6.89], [-8.811, 7.924, 6.895], [-6.289, 7.966, 6.918], [-0.042, 3.62, 6.91], [0.01, 0.047, 6.917], [-3.71, 7.967, 6.921], [-5.023, 7.128, 6.927], [-1.247, 0.9, 6.932], [-3.815, 4.401, 6.963], [-2.463, 3.622, 6.952], [-1.262, 2.531, 8.069], [-5.017, 5.496, 8.07], [-1.883, 5.793, 9.136], [-5.348, 8.332, 9.277], [1.576, 3.261, 9.286], [-1.421, 2.75, 10.351], [-4.875, 5.271, 10.352], [-8.184, 7.576, 10.479], [0.217, 1.582, 11.646], [-6.51, 6.451, 11.644], [-3.145, 4.014, 11.494], [-6.926, 9.358, 12.824], [-3.533, 6.978, 12.712], [-0.25, 4.617, 12.712], [0.14, 1.687, 13.983], [-6.446, 6.352, 13.984], [-3.153, 4.018, 13.936], [1.404, 3.464, 15.068], [-5.186, 8.132, 15.07], [-1.891, 5.796, 15.116], [-1.512, 2.842, 16.344], [-8.191, 7.582, 16.23], [-4.796, 5.2, 16.346], [1.462, 3.368, 17.407], [-5.257, 8.233, 17.407], [-1.897, 5.803, 17.558]]}, "structure_relaxed_in_r2scan": {"lattice_angstrom": [[2.518, 3.561, 0.0], [-10.071, 7.121, 0.0], [6.284, -1.767, 30.277]], "species": ["Si", "Si", "Si", "La", "La", "La", "Si", "Si", "C", "C", "C", "C", "C", "C", "C", "C", "C", "C", "C", "C", "C", "C", "C", "C", "C", "C", "C", "C", "C", "C", "C", "C", "C", "C", "C", "C", "C", "C", "C", "C", "C", "C", "C", "C", "C", "C", "C", "C", "C", "C", "C", "C", "C", "C", "C", "C", "C", "C", "C", "C", "C", "C", "C", "C", "C", "C", "C", "C", "C", "C", "C", "C", "C", "C", "C", "C", "C", "C", "C", "C", "C", "C", "C", "C", "C", "C", "C", "C", "C", "C", "C", "C", "C", "C", "C", "C", "C", "C", "C", "C", "C", "C", "C", "C", "C", "C", "C", "C", "C", "C", "C", "C", "C", "C", "C", "C", "C", "C", "C", "C", "C", "C", "C", "C", "C", "C", "C", "C", "C", "C", "C", "C", "C", "C", "C", "C", "C", "C", "C", "C", "C", "C", "C", "C", "C", "C", "C", "C", "C", "C", "C", "C", "C", "C", "C", "C", "C", "C", "C", "C", "C", "C", "C", "C", "Si", "Si", "La", "La", "La", "Si", "Si", "Si", "Si", "Si", "Si", "La", "La", "La", "Si", "Si", "Si", "Si", "Si", "Si", "La", "La", "La", "Si", "Si", "Si"], "cartesian_positions_angstrom": [[-3.137, 3.996, -11.781], [-6.425, 6.288, -11.647], [0.15, 1.705, -11.647], [-3.442, 6.807, -10.504], [-0.311, 4.742, -10.517], [-6.918, 9.342, -10.343], [-6.276, 6.083, -9.324], [-0.009, 1.922, -9.325], [-7.506, 7.168, -8.212], [-8.854, 7.961, -8.212], [-3.765, 8.013, -8.172], [-0.009, 3.557, -8.173], [-5.019, 3.616, -8.143], [-5.073, 7.178, -8.177], [1.299, 4.391, -8.177], [-1.272, 4.396, -8.147], [-2.518, 3.649, -8.108], [-3.772, 4.363, -8.114], [-7.555, 10.609, -8.147], [-6.289, 8.082, -8.146], [-2.522, 6.223, -6.96], [-1.255, 5.346, -6.958], [-3.78, 5.382, -6.968], [-2.512, 2.625, -6.97], [-5.033, 6.252, -6.926], [-1.255, 1.762, -6.929], [-8.805, 8.877, -6.914], [-6.3, 5.364, -6.908], [0.013, 2.649, -6.907], [-7.555, 6.252, -6.914], [-6.29, 8.928, -6.904], [-7.556, 9.766, -6.903], [-1.265, 4.448, -5.673], [-3.778, 4.448, -5.683], [-2.516, 7.121, -5.676], [-2.521, 3.561, -5.684], [-0.004, 3.559, -5.662], [-5.035, 7.132, -5.658], [-3.775, 8.014, -5.662], [-8.817, 7.997, -5.658], [2.511, 3.549, -5.65], [-7.55, 7.132, -5.658], [1.255, 4.442, -5.661], [-6.291, 8.024, -5.651], [-3.778, 5.342, -4.414], [-1.263, 5.344, -4.411], [-2.521, 6.231, -4.412], [-2.52, 2.669, -4.414], [-5.034, 6.232, -4.406], [-0.008, 2.67, -4.404], [-7.548, 6.23, -4.402], [1.249, 1.778, -4.404], [-7.561, 9.786, -4.396], [-1.264, 1.779, -4.406], [-6.29, 5.341, -4.404], [-6.293, 8.906, -4.397], [-7.553, 7.121, -3.147], [-6.294, 8.011, -3.147], [-2.518, 7.121, -3.147], [-3.777, 4.451, -3.147], [-5.036, 7.121, -3.147], [-3.777, 8.011, -3.147], [-2.518, 3.561, -3.147], [-1.259, 4.451, -3.147], [-7.553, 10.682, -3.147], [-8.812, 8.011, -3.147], [0.0, 3.561, -3.147], [-1.259, 0.89, -3.147], [-6.294, 8.902, -1.888], [-7.553, 6.231, -1.888], [-3.777, 5.341, -1.888], [-2.518, 6.231, -1.888], [-6.294, 5.341, -1.888], [-5.036, 6.231, -1.888], [-1.259, 5.341, -1.888], [-2.518, 2.67, -1.888], [-8.812, 8.902, -1.888], [-7.553, 9.792, -1.888], [-1.259, 1.78, -1.888], [0.0, 2.67, -1.888], [-7.553, 7.121, -0.629], [-6.294, 8.011, -0.629], [-2.518, 7.121, -0.629], [-3.777, 4.451, -0.629], [-5.036, 7.121, -0.629], [-3.777, 8.011, -0.629], [-2.518, 3.561, -0.629], [-1.259, 4.451, -0.629], [-7.553, 10.682, -0.629], [-8.812, 8.011, -0.629], [0.0, 3.561, -0.629], [1.259, 4.451, -0.629], [-6.294, 8.902, 0.629], [-7.553, 6.231, 0.629], [-3.777, 5.341, 0.629], [-2.518, 6.231, 0.629], [-6.294, 5.341, 0.629], [-5.036, 6.231, 0.629], [-1.259, 5.341, 0.629], [-2.518, 2.67, 0.629], [-8.812, 8.902, 0.629], [-7.553, 9.792, 0.629], [-1.259, 1.78, 0.629], [0.0, 2.67, 0.629], [-7.553, 7.121, 1.888], [-6.294, 8.011, 1.888], [-2.518, 7.121, 1.888], [-3.777, 4.451, 1.888], [-5.036, 7.121, 1.888], [-3.777, 8.011, 1.888], [-2.518, 3.561, 1.888], [-1.259, 4.451, 1.888], [-7.553, 10.682, 1.888], [-8.812, 8.011, 1.888], [0.0, 3.561, 1.888], [1.259, 4.451, 1.888], [-6.294, 8.902, 3.147], [-7.553, 6.231, 3.147], [-3.777, 5.341, 3.147], [-2.518, 6.231, 3.147], [-6.294, 5.341, 3.147], [-5.036, 6.231, 3.147], [-1.259, 5.341, 3.147], [-2.518, 2.67, 3.147], [-8.812, 8.902, 3.147], [-7.553, 9.792, 3.147], [-1.259, 1.78, 3.147], [0.0, 2.67, 3.147], [-1.25, 4.463, 4.4], [-2.522, 7.114, 4.397], [-3.777, 8.005, 4.403], [-3.777, 4.438, 4.403], [-2.509, 3.574, 4.401], [-5.037, 7.123, 4.403], [0.001, 3.567, 4.401], [-6.299, 8.011, 4.412], [1.258, 4.452, 4.404], [-0.001, -0.0, 4.414], [-7.556, 7.126, 4.416], [-8.816, 8.009, 4.417], [-1.255, 5.369, 5.651], [-5.025, 6.206, 5.646], [-2.519, 6.208, 5.649], [-1.263, 1.804, 5.648], [-3.767, 5.32, 5.657], [-2.52, 2.691, 5.655], [-6.298, 5.327, 5.668], [0.005, 2.689, 5.668], [-6.288, 8.906, 5.698], [-7.552, 6.194, 5.705], [-7.554, 9.78, 5.696], [1.256, 1.819, 5.707], [-1.253, 4.521, 6.892], [-2.52, 7.05, 6.893], [-7.557, 7.21, 6.851], [-8.812, 7.921, 6.849], [-6.309, 7.956, 6.884], [-0.037, 3.618, 6.919], [0.014, 0.05, 6.884], [-3.735, 7.956, 6.916], [-5.044, 7.121, 6.909], [-1.247, 0.892, 6.913], [-3.82, 4.403, 6.954], [-2.471, 3.607, 6.953], [-1.245, 2.525, 8.067], [-5.048, 5.489, 8.065], [-1.888, 5.787, 9.087], [-5.36, 8.318, 9.248], [1.579, 3.26, 9.253], [-1.4, 2.738, 10.389], [-4.896, 5.278, 10.388], [-8.184, 7.569, 10.522], [0.209, 1.574, 11.664], [-6.506, 6.443, 11.662], [-3.148, 4.008, 11.504], [-6.925, 9.349, 12.816], [-3.524, 6.972, 12.696], [-0.254, 4.604, 12.698], [0.136, 1.669, 14.004], [-6.433, 6.349, 14.002], [-3.148, 4.009, 13.948], [1.395, 3.449, 15.017], [-5.173, 8.129, 15.015], [-1.888, 5.789, 15.072], [-1.513, 2.825, 16.323], [-8.184, 7.57, 16.203], [-4.783, 5.193, 16.321], [1.468, 3.355, 17.357], [-5.246, 8.223, 17.354], [-1.889, 5.79, 17.516]]}}], "notes_on_the_results": {"notes": ["the search could add or remove atoms at the chemical potentials given, as if from a reservoir, and the interface energy includes what that gained; had the two crystals been their only source, with pure elements left over, the same cells would give 3.59 J/m², or less if those elements reacted in turn"]}, "run_times": ["structure search with the learned potential PET-MAD (190 atoms): 1,019 s on 16 vCPUs (AMD EPYC).", "r²SCAN relaxation in our DFT code (190 atoms): 529 s on 16 vCPUs (Intel Xeon).", "r²SCAN single point in our DFT code (190 atoms): 208 s on 16 vCPUs (Intel Xeon)."]}